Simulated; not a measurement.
{"formula": "Er3AlC", "space_group": "Pm-3m", "property": "Seebeck coefficient against doping and temperature", "of": {"carriers": "electrons"}, "method": {"name": "Boltzmann equation at a constant relaxation time, on r²SCAN's bands with spin–orbit coupling", "program": "VASP 6.6.1 and BoltzTraP2 26.3.1", "known_error": "In our tests on six undoped semimetals at 300 K, it had the wrong sign in four, and missed the measured coefficients by 9 to 177 μV/K. In later tests with our DFT code on ScAs and WSi₂, whose bands overlap by over 1 eV, it had the right signs, and missed their small coefficients by up to 7 μV/K. Our only test on a doped crystal whose bands overlap by over 0.1 eV in r²SCAN was Cu₃SbSe₄, which is really a semiconductor, and there it missed measured coefficients by up to 340 μV/K."}, "notes": ["The bands are VASP's, with its own PAW files, since our DFT code can't give spin–orbit coupling with the PAW files that we made to hold 4f in the core. So their gap without the coupling can differ from the ground state's.", "BoltzTraP2 interpolated the bands from 162 k-points that symmetry leaves distinct, and misses further points near the edges by about 1 meV.", "Each mass is that of one parabolic band with as many electrons and the same conductivity or Seebeck coefficient. Those are of the electrons alone, and count the undoped crystal's own among them.", "While one sign of carrier conducts, the coefficient depends on how the relaxation time changes with energy, and not on its length. The second set of values has scattering in proportion to the density of states, which in doped crystals missed measurements by more, nearly always falling short, and sometimes had the wrong sign. Among undoped semimetals it had the measured sign in CoSi, NbP, NbAs, TaAs and ScAs, but on r²SCAN's bands not in Fe₂VAl.", "Doping only moves the Fermi level in the static crystal's bands, which is crude at 10²¹ per cm³. Phonon drag and polarons are left out, and whether the crystal can be so doped or so heated isn't calculated.", "The remaining notes are on the crystal's structure and ground state.", "Er is calculated as trivalent, with its 4f electrons held in the core, so their moment and levels are left out. Its PAW file is pslibrary's, regenerated with an added f projector that was set by agreement with VASP."], "caution": "Some of these results are doubtful; see the notes after them.", "values": {"net_doping_per_cm3": [1e+18, 1e+19, 1e+20, 1e+21], "seebeck_coefficient_microvolt_per_K": {"300 K": [-34, -35, -44, -32], "600 K": [-33, -34, -46, -59], "900 K": [-29, -30, -40, -76]}, "seebeck_coefficient_with_scattering_by_density_of_states_microvolt_per_K": {"300 K": [3, 3, -4, -20], "600 K": [-16, -16, -20, -34], "900 K": [-34, -34, -36, -43]}, "conductivity_over_relaxation_time_1e18_per_ohm_m_s": {"300 K": [16, 16, 18, 41], "600 K": [20, 20, 21, 42], "900 K": [26, 26, 26, 43]}, "undoped_seebeck_coefficient_microvolt_per_K": {"300 K": -34, "600 K": -33, "900 K": -29}, "undoped_seebeck_coefficient_with_scattering_by_density_of_states_microvolt_per_K": {"300 K": 3, "600 K": -16, "900 K": -34}, "undoped_conductivity_over_relaxation_time_1e18_per_ohm_m_s": {"300 K": 16, "600 K": 20, "900 K": 26}, "undoped_carriers_of_each_sign_per_cm3": {"300 K": 1.1e+20, "600 K": 1.9e+20, "900 K": 3.2e+20}, "fermi_level_above_the_conduction_band_bottom_eV": {"300 K": [0.11, 0.12, 0.14, 0.29], "600 K": [0.11, 0.11, 0.13, 0.28], "900 K": [0.11, 0.12, 0.13, 0.28]}, "conductivity_mass_in_electron_masses": {"300 K": [0.31, 0.31, 0.35, 0.68], "600 K": [0.44, 0.44, 0.46, 0.69], "900 K": [0.56, 0.56, 0.57, 0.72]}, "seebeck_mass_in_electron_masses": {"300 K": [0.92, 0.93, 1.0, 1.1], "600 K": [1.0, 1.0, 1.0, 1.1], "900 K": [1.1, 1.1, 1.1, 1.2]}, "highest_power_factor_over_relaxation_time_1e10_W_per_m_K2_s": {"300 K": 4.6, "600 K": 15, "900 K": 25}, "doping_at_that_power_factor_per_cm3": {"300 K": 3e+20, "600 K": 1e+21, "900 K": 1e+21}, "seebeck_coefficient_at_that_power_factor_microvolt_per_K": {"300 K": -45, "600 K": -59, "900 K": -76}, "overlap_of_these_bands_eV": 0.19}, "structure": {"cell": {"a": 4.808}, "sites": [["Er", "3c", 0, 0.5, 0.5], ["Al", "1a", 0, 0, 0], ["C", "1b", 0.5, 0.5, 0.5]], "relaxed_in": "r²SCAN", "starting_structure": "a calculated one from the Materials Project"}, "ground_state": {"method": "r²SCAN", "program": "our DFT code", "energy_above_hull_meV_per_atom": 0, "magnetic_order_without_4f_moments": "none"}, "notes_on_the_results": {"notes": ["The undoped crystal's own electrons and holes change the coefficient by 10 μV/K or more up to 10²⁰ per cm³ at 300 K, up to 10²⁰ at 600 K and up to 10²¹ at 900 K, and the second set's often at heavier doping and lower temperature too. Those values hang on the overlap, and on giving electrons and holes the same relaxation time. r²SCAN can close a real gap. In our DFT code and without spin–orbit coupling, HSE06 gives these bands no gap.", "The bands have an overlap of 0.19 eV, against an overlap of 0.23 eV without spin–orbit coupling. A narrow gap or an overlap can change much with the method, and these results with it. The 4f electrons of Er are held in the core. That leaves out their moments, which would scatter the carriers, and their levels, which may lie in the gap and trap them.", "Within 0.3 eV of their bottom, the conduction bands have minima at a point near k = (0.23, 0, 0) (6 valleys). Here k is in the reciprocal axes of the conventional cell. Valleys with a barrier of under 15 meV between them count as one.", "If the real crystal has a gap, even HSE06 may leave it too narrow or closed, since the structure was relaxed without one, which can move the bonds that set it.", "The undoped values hang on the overlap, and the coefficient above all on the assumption that electrons and holes have the same relaxation time. At 300 K the two sets disagree even in its sign, so the bands alone don't settle it.", "The highest power factor is sought among the dopings of 10¹⁷ to 10²¹ per cm³ that give the coefficient the carriers' own sign, and leave the Fermi level within 0.5 eV of the overlap. At 600 and 900 K it is still rising at one of those limits. At 300, 600 and 900 K its coefficient is under 100 μV/K in size, so the carriers' own conduction of heat would leave a poor thermoelectric.", "The remaining notes are on the crystal's structure and ground state.", "Learned potentials relaxed some other structures of this formula and put them higher, and DFT didn't calculate them, so one may still be lower."]}, "run_times": {"this_property": ["VASP, r²SCAN single point, 2 runs (5 atoms): 29 s (54 k-points, light settings) and 49 s (500 k-points) on 4 vCPUs (Intel Xeon).", "VASP, r²SCAN single point with band energies (5 atoms, 500 k-points, bands at 230 k-points): 4.0 min on 4 vCPUs (AMD EPYC).", "VASP, r²SCAN+SOC single point with band energies, 4 runs (5 atoms, 500 k-points): from 4.0 min (bands at 28 k-points) to 7.2 min (bands at 44 k-points) on 16 vCPUs, summing to 22 min.", "BoltzTraP2, band interpolation and Boltzmann transport (5 atoms, 8 bands, 162 irreducible k-points): 10 s on 4 vCPUs (Intel Xeon).", "BoltzTraP2, band interpolation and search for valleys (5 atoms, 8 bands, 162 irreducible k-points): 12 s on 4 vCPUs (Intel Xeon).", "Together these used 6.2 vCPU-hours."]}}